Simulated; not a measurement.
{"formula": "Li4UTi3S8", "space_group": "R-3m", "property": "magnetic ground state among collinear orders", "method": {"name": "r²SCAN", "program": "dft", "known_error": "On compounds of Ce, Yb and the actinides in our tests, it told rightly whether a magnet has a net moment or is an antiferromagnet in 29 of 41, and gave moments to 30 of 43 that have no magnetic order. Its competing phases and elements may have used any of our builds. Put on one zero, their energies agreed within 0.13 meV per atom in nine of ten, but about one magnetic run in fifty ended in another state."}, "notes": ["The moments are spins alone, and a site's is that within a sphere whose radius is about 0.4 of its atom's shortest bond.", "A label such as S2 counts that element's sites, in the structure's order.", "The values with spin–orbit coupling rest on a further run, with no atom moved and the spins started along c. All the others leave it out. A small change in an actinide's spin doesn't show that the coupling matters little.", "A partly filled 5f shell has several states in r²SCAN, and a calculation can end in one that is up to 0.1 eV per atom above the lowest, with another gap and another ranking of the magnetic orders.", "The moments on uranium are the spins alone, without the orbital moment, which opposes the spin and is usually as large or larger. The real moments on uranium, and their order, may be quite different, or they may vanish.", "r²SCAN puts the filled 5f levels of uranium too high and the empty ones too low, so the real gap may be much wider than r²SCAN's."], "caution": "Some of these results are doubtful; see the notes after them.", "values": {"magnetic_order": "antiferromagnetic", "kind_of_order_is_decided_in_this_method": false, "net_moment_μB_per_formula_unit": 0.0, "site_moments_μB": {"U": [1.91, -1.91], "Ti": [0.99, -0.99], "S2": [0.04, -0.04]}, "with_spin_orbit": {"sizes_of_spin_moments_μB": {"U": 1.76, "Ti": 0.99}}, "without_it_on_the_same_k_points": {"sizes_of_spin_moments_μB": {"U": 1.91, "Ti": 0.99}}, "list_of_orders": [{"order": "the ground state's order (spins opposed in none of the Ti–U pairs at 3.63 Å, none of the Ti–Ti pairs at 3.63 Å and all of the Ti–U pairs at 6.48 Å)", "energy_meV_per_magnetic_atom": -3.7}, {"order": "parallel spins", "energy_meV_per_magnetic_atom": 0}, {"order": "spins opposed in 1/3 of the Ti–U pairs at 3.63 Å, 1/3 of the Ti–Ti pairs at 3.63 Å and 2/3 of the Ti–U pairs at 6.48 Å", "energy_meV_per_magnetic_atom": 48}, {"order": "spins opposed in all of the Ti–U pairs at 3.63 Å, none of the Ti–Ti pairs at 3.63 Å and none of the Ti–U pairs at 6.48 Å (1.5 μB on U)", "energy_meV_per_magnetic_atom": 134}, {"order": "Ti opposed to U (spins opposed in all of the Ti–U pairs at 3.63 Å, none of the Ti–Ti pairs at 3.63 Å and all of the Ti–U pairs at 6.48 Å) (1.5 μB on U)", "energy_meV_per_magnetic_atom": 139}]}, "structure": {"cell": {"a": 7.261, "c": 18.402}, "sites": [["Li", "3a", 0, 0, 0], ["Li", "9e", 0.5, 0, 0], ["U", "3b", 0, 0, 0.5], ["Ti", "9d", 0.5, 0, 0.5], ["S", "6c", 0, 0, 0.2429], ["S", "18h", 0.1591, 0.8409, 0.0854]], "relaxed_in": "r²SCAN", "starting_structure": "a calculated one from the Alexandria database"}, "ground_state": {"method": "r²SCAN", "program": "dft", "energy_above_hull_meV_per_atom": 19}, "notes_on_the_results": {"notes": ["By their coarse meshes of k-points, the list's energies can be several meV off.", "The magnetic order is undecided, since the lowest states are too close to rank with confidence. One of them has a net moment of 6.0 μB per formula unit, and the values are for another. Spins are parallel out to 6.29 Å, and opposed in all of the Ti–Ti pairs at 6.48 Å and in all of the Ti–U pairs at 6.48 Å. The spins form alternating (001) layers, 6.1 Å apart.", "This is the lowest state found from 11 collinear starts. The list's distances and energies, per U or Ti atom, are from rougher runs with fewer k-points, on the structure relaxed from parallel spins. With the full k-points, and relaxed only where that promised a gain, this state lies 3.7 meV per U or Ti atom below parallel spins. Relaxing this order promised next to no gain, so its structure is the one to which the parallel start relaxed. The list leaves out further states, from +55 up."]}}